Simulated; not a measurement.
{"formula": "CuInHfTe3", "space_group": "P2_1/m", "property": "relaxed structure and formation energy", "method": {"name": "r²SCAN+rVV10", "program": "dft"}, "notes": ["A learned potential took the relaxation's first steps, and DFT finished it. No distortion of lower symmetry was looked for, except any that an order of spins or orbitals brings, so the crystal may be unstable against one.", "The values with spin–orbit coupling rest on a further run, with no atom moved. All the others leave it out.", "The hull is built from a list of measured and predicted phases of these elements, in the same method. Most of those were relaxed by a learned potential and then loosely by DFT, which in a few left the potential's cell as it was.", "In our tests the cohesive energies of 22 transition metals missed by 0.4 eV per atom on average, and a compound carries its elements' errors in proportion.", "A label such as Te1 counts that element's sites, in the structure's order.", "Our list of phases has no other structure of this formula, so none was compared.", "Its two gaps alone don't show whether spin–orbit coupling has inverted the bands.", "r²SCAN+rVV10 puts Cu's and Ag's filled d levels too high, so such a compound's gap is typically 0.6 to 1.1 eV too narrow, and can close."], "caution": "Some of these results are doubtful; see the notes after them.", "structure": {"cell": {"a": 8.419, "b": 4.05, "c": 10.574, "beta": 111.02}, "sites": [["Cu", "2e", 0.0815, 0.25, 0.1034], ["In", "2e", 0.2885, 0.25, 0.8019], ["Hf", "2e", 0.7086, 0.25, 0.6734], ["Te", "2e", 0.0597, 0.25, 0.343], ["Te", "2e", 0.5587, 0.25, 0.3731], ["Te", "2e", 0.7513, 0.25, 0.948]], "relaxed_in": "r²SCAN+rVV10", "before_relaxation": {"source": "a calculated one from the Alexandria database", "space_group": "P2_1/m", "cell": {"a": 8.562, "b": 4.084, "c": 10.849, "beta": 112.08}, "sites": [["Cu", "2e", 0.0848, 0.25, 0.1027], ["In", "2e", 0.2938, 0.25, 0.7976], ["Hf", "2e", 0.7086, 0.25, 0.6781], ["Te", "2e", 0.0627, 0.25, 0.3373], ["Te", "2e", 0.5591, 0.25, 0.3788], ["Te", "2e", 0.7503, 0.25, 0.9478]]}}, "values": {"formation_energy_eV_per_atom": -0.56, "energy_above_hull_meV_per_atom": 76, "cohesive_energy_eV_per_atom": 4.06, "band_gap_eV": 0.21, "gap_is_direct": false, "least_direct_gap_eV": 0.41, "density_g_per_cm3": 7.3, "volume_Å3_per_atom": 28.05, "magnetic_order": "none", "formation_energy_with_spin_orbit_eV_per_atom": -0.551, "band_gap_with_spin_orbit_eV": 0.14, "least_direct_gap_with_spin_orbit_eV": 0.33, "dimensions_of_bonding": 3, "is_polar": false, "nearest_neighbours_Å": {"Cu–Te": 2.6, "Hf–Te": 2.79, "In–Te": 3.3}, "neighbours": {"Cu": "4 Te (1 at 2.60, 2 at 2.63 and 1 at 2.67 Å), 2 Cu at 2.93 Å and 2 Hf at 3.13 Å [CuTe₄ tetrahedron, angles 100 to 115°]", "In": "7 Te (2 at 3.30, 4 at 3.44 and 1 at 3.64 Å)", "Hf": "6 Te at 2.79 to 2.97 Å and 2 Cu at 3.13 Å [HfTe₆ octahedron, angles 79 to 103°]", "Te1": "1 Cu at 2.60 Å, 2 Hf at 2.86 Å and 2 In at 3.44 Å", "Te2": "3 Hf (2 at 2.94 and 1 at 2.97 Å) and 2 In at 3.30 Å", "Te3": "3 Cu (2 at 2.63 and 1 at 2.67 Å), 1 Hf at 2.79 Å and 3 In (2 at 3.44 and 1 at 3.64 Å)"}, "lowest_mixture_of_other_formulas": [{"formula": "HfTe2", "space_group": "P-3m1", "share_of_atoms": 0.5, "formation_energy_eV_per_atom": -0.981, "structure_is_from": "the Materials Project"}, {"formula": "InTe", "space_group": "R3m", "share_of_atoms": 0.333, "formation_energy_eV_per_atom": -0.439, "structure_is_by_analogy": true}, {"formula": "Cu", "share_of_atoms": 0.167}], "energy_above_that_mixture_meV_per_atom": 76}, "notes_on_the_results": {"notes": ["With a gap as narrow as this crystal's, r²SCAN+rVV10 can put the wrong valley lowest, as it does in Ge.", "Through its 4 Te, Cu shares edges with 2 Cu, 3 In and 2 Hf, and corners with 2 Cu (Cu–Te–Cu 101°), 5 In and 1 Hf. Through its 7 Te, In shares faces with 2 In and 1 Hf, edges with 3 Cu, 2 In and 1 Hf, and corners with 5 Cu and 8 Hf. Through its 6 Te, Hf shares a face with 1 In, edges with 2 Cu, 1 In and 4 Hf, and corners with 1 Cu and 8 In.", "The formation energy is relative to fcc Cu, fcc In, hcp Hf and trigonal Te.", "No moments survive from a start with parallel spins.", "The band gap is indirect, from a point near k = (0.3, 0.06, −0.35) to a point near k = (0.13, 0, 0.12). At their nearest, the two edges' k-points lie 0.30 Å⁻¹ apart. The least direct gap lies at a point near k = (0.25, 0, −0.33). Here k is in the reciprocal axes of the conventional cell."], "on_the_method": {"known_error": "On compounds with a large volume per atom in our tests, it missed measured formation enthalpies by 0.06 eV per atom and volumes by 1.7% on average. Its competing phases and elements may have used any of our builds. Put on one zero, their energies agreed within 0.13 meV per atom in nine of ten, but about one magnetic run in fifty ended in another state."}}, "run_times": {"relaxation_and_ground_state": ["The learned potential PET-MAD, first guess at the structure, which DFT may not use (12 atoms): 11 s on 4 vCPUs (Intel Xeon).", "r²SCAN+rVV10 single point, 4 runs (12 atoms): from 20 s (36 k-points, light settings) to 34 s (32 k-points, spin-polarised) on 4 vCPUs (Intel Xeon), summing to 1.9 min.", "r²SCAN+rVV10 single point (12 atoms, 144 k-points): 19 s on 16 vCPUs (Intel Xeon).", "r²SCAN+rVV10 relaxation, 2 runs (12 atoms): 13 s (60 k-points, 9 steps) and 14 s (120 k-points, 2 steps) on 16 vCPUs.", "r²SCAN+rVV10 single point with band energies, 4 runs (12 atoms, 70 k-points): from 5 s (bands at 15 k-points) to 25 s (bands at 39 k-points) on 16 vCPUs, summing to 49 s.", "r²SCAN+rVV10+SOC single point with band energies, 2 runs (12 atoms, 36 k-points): 21 s (with a search for the band edges over many further k-points) and 50 s (bands at 16 k-points) on 16 vCPUs (Intel Xeon).", "Together these used 52 vCPU-minutes."]}}